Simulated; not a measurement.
{"film": "amorphous In–Ga–Zn oxide (In:Ga:Zn = 3:1:1)", "defect": "one H in an oxygen vacancy", "series": "Single H atoms in oxygen vacancies in amorphous In–Ga–Zn oxide (In:Ga:Zn = 3:1:1), from site to site", "method": "Plane-wave PAW DFT in our DFT code, at the one k-point (¼, ¼, ¼) and at the film's own fixed lattice. r²SCAN found the structures, with the middle of a smooth cutoff at 330 eV in the searches and then at 540 eV. HSE06, DD-PBE0 and HISS are single points at those structures, at 510 eV. DD-PBE0 has 1/ε∞ = 0.26 of exact exchange, by the film's calculated ε∞, and HISS is a double range-separated hybrid. An even number of electrons was relaxed without spin, and then tested for a lower magnetic state in r²SCAN, but in the hybrids only at saddles with a narrow gap. \"HSE06, relaxed\" is no single point, but has each structure converged again in HSE06. At each charge DFT relaxed starting structures about the site, and for a full shell that stayed there a learned potential proposed more. The lowest form at the site was taken, which needn't be the lowest in the cell. Where hops were searched, it then settled, step by step, into any lower minimum that it reaches with its electrons kept, either over less than 0.2 eV or, if that minimum is no hop away, by a way no higher than its lowest hop. Values are for the settled form unless they say otherwise. Only forms with the H on metal were searched, and a hydroxyl beside trapped electrons may lie lower. Further electrons count as the defect's if a metal within 4.2 Å of the H has a good share of them, so their trap may be a new bond beside it. Some starts at −1 moved metals or an O by 1 to 3 Å to make room for one, and how fast such a form arises is unknown. The learned potential followed up only the first round of those starts, and only where that gave a new or lower form. A formation energy has the Fermi level at the conduction edge, counts O from ½O₂ and H from ½H₂ at rest, and has Kumagai and Oba's correction for a charge's images. A level (q/q′) is the Fermi level at which those charges tie. Levels are counted from the same method's conduction edge in the perfect cell, with its atoms at rest, so a negative one is in the gap and a positive one in the band. That edge is at Γ, from a 2×2×2 mesh. Electrons that spread over more than a quarter of the atoms are the band's, and give no value. Atoms' shares and charges, lengths and harmonic wavenumbers are r²SCAN's. A free energy adds the ideal gas and three modes for each atom that comes or goes, and no other change in the film's vibrations or edges. To see whether the glass itself had relaxed, each full shell's form was undone, with any missing O put back in the best of up to 25 holes. A form one hop away wasn't, and may include such a gain. It's the end of one of the lowest few hops, and others may end lower. In, Ga and Zn count as bonded to O within 2.65, 2.35 and 2.5 Å, and to H within 2.45, 2.2 and 2.25. A bond to O is broken or made if it passes that by 0.15 Å on both sides. Coordinates are in Å from the O, the vacant site, the H or the middle of two H.", "film's_making": "The film is modelled by 8 cubic, periodic and stoichiometric cells of 168 atoms, with no surface and no hydrogen of their own. A learned potential cooled each from a melt, at 10 K/ps from 1,900 to 700 K, at no pressure. r²SCAN relaxed the cells to zero pressure, though a cube keeps a shear stress of about 1 GPa, and aged them: it put a vacancy (neutral, and +2) or a proton at each O, or a hydride beside each metal atom, relaxed, undid that and relaxed again, and kept any form that was over 0.04 eV lower with no O–O or metal–metal bond. A wider search can still find lower ones. A sputtered or ALD film isn't made so, and its structure may differ.", "known_errors": "At 34 sites r²SCAN's search was repeated with twice the effort and another seed. Of their 60 forms, 49 kept their energy within 0.05 eV. Seven came out lower, by up to 0.4 eV (about 30% of r²SCAN's gap), and four higher, by up to 0.75. Forms in five compositions were relaxed again in cells eight times as large, in r²SCAN at the lower cutoff and with no new search. Some bare vacancies then gave their electrons to the band, and fell by 0.4 to 1.5 eV (30% of r²SCAN's gap or more), so the small cell can hold forms that a film wouldn't. They were all three neutral ones whose filled level lay within 0.3 eV of the conduction edge, three of 13 from there to 0.7, and seven of nine at +1 within 0.6, but none of 13 deeper forms. With electrons kept at the defect, 39 levels moved by 0.05 eV (root mean square; 4% of that gap), and 81 formation energies by 0.06, but 20 others, in which more than five atoms move over 0.5 Å, by 0.18 (15%). At the same structures, 16 r²SCAN levels differed in VASP by 0.04 eV, and 40 formation energies by 0.07 (root mean squares; 3 and 5% of the gap). From each method's conduction edge, 29 levels lay on average 0.57 eV higher in r²SCAN than in the RPA with G₀W₀'s edge, and 0.40 higher in HSE06 (19 and 14% of G₀W₀'s gap). DD-PBE0's and HISS's differed from the RPA's by 2 and 5% of it (root mean squares), though their gaps are 17% wider. Those tests were made before starts that rearrange the film were added at −1. With about twice the starts, that form's energy then stayed within 0.05 eV at 11 of 16 sites, fell at two, by up to 0.7 eV (about half of r²SCAN's gap), and rose at three, by up to 0.5. In cells eight times as large, 20 forms with two electrons trapped beside one H were relaxed again too. Five of the nine whose filled level lay over r²SCAN's conduction edge or within 0.3 eV of it gave them to the band, but none of 11 deeper ones. With their electrons kept, their levels moved by 0.05 eV (root mean square; 3% of r²SCAN's gap). ", "lab_check": "We found no measured thermodynamic level or formation energy of this defect in an amorphous film, so those and their trends with composition are unchecked. In crystalline ZnO, r²SCAN makes H on an O site a shallow donor, as is observed. Five of hydrogen's harmonic wavenumbers in crystalline ZnO and In₂O₃ were 5.3% from measured ones in r²SCAN (root mean square, with the stretches' anharmonicity taken out), which just misses our bar of 5%. This defect's two were 8% low and 5% high. HSE06's gap of amorphous InGaZnO₄ is 21% under measured ones, and DD-PBE0's and HISS's are 8 to 9% over.", "cell": {"atoms": "In42 Ga14 Zn14 O98", "side_Å": 12.91, "film's_density_g/cm³": 6.27}, "site": "cell 2, site 159 (In2Zn2), an O that was chosen at random, apart from its cell's others", "that_O_in_the_perfect_film": {"its_metals_(and_how_many_O_each_has)": "Zn at 2.00 Å (4 O), Zn at 2.06 Å (4 O), In at 2.12 Å (5 O), In at 2.21 Å (6 O)", "Bader_charge_e": -1.29, "electron's_potential_energy_over_the_mean_at_O_eV": -0.01, "atoms_within_3.5_Å_xyz": "O 0.00 0.00 0.00; Zn 1.88 0.67 0.09; Zn -0.27 -1.80 -0.97; In -0.38 -0.47 2.04; In -1.26 1.17 -1.38; O -1.97 -0.85 -1.57; O 2.50 -1.19 0.47; O -2.61 1.32 0.34; O 1.46 0.24 2.71; Zn -3.03 -0.76 0.20; O -2.21 -1.37 1.87; O 1.78 2.70 0.41; O 0.01 0.78 -3.19; O 1.02 -2.15 -2.38; O 2.72 1.07 -1.68; O -0.27 3.02 -1.65"}, "cell's_gap_eV": {"r²SCAN": 1.07, "HSE06": 2.12, "DD-PBE0": 2.9, "HISS": 3.01, "HSE06, relaxed": 2.19}, "calculated_static_permittivity_in_the_correction": 13.9, "charges": [{"charge": "+1", "starting_structures": "28", "hydrogen_is": "H on metal", "hydrogen": [{"nearest_O_Å": 2.744, "its_metals": "Zn at 1.93 Å (3 O), In at 1.94 Å (4 O)", "Bader_charge_e": -0.49}], "from_the_chosen_site_Å": 0.31, "film's_change": {"furthest_move": "Zn by 0.57 Å", "move_over_0.5_Å": "1 Zn"}, "atoms_within_3.5_Å_xyz": "H 0.00 0.00 0.00; Zn 1.86 0.51 -0.10; In -0.40 -0.68 1.77; In -1.44 1.02 -1.78; O 2.40 -1.31 0.24; O -2.60 1.09 0.04; O -1.93 -1.06 -1.80; O 1.42 0.05 2.49; Zn -0.51 -2.40 -1.59; O 1.72 2.49 0.19; O -2.21 -1.60 1.58; Zn -3.08 -0.98 -0.03; O -1.35 0.88 2.85; O 2.61 0.86 -1.92; In -1.89 2.40 1.49; O -0.34 2.80 -1.91; O -0.07 0.57 -3.44", "H's_wavenumbers_cm⁻¹": [1115, 896, 599], "formation_energy_eV": {"r²SCAN": 3.15, "HSE06": 3.15, "DD-PBE0": 3.5, "HISS": 3.77, "HSE06, relaxed": 3.18}, "of_which_the_images'_correction_in_r²SCAN_eV": 0.09, "a_lower_form_one_hop_away": {"hop": "from H on metal to a hydroxyl", "barrier_in_r²SCAN_eV": 0.99, "formation_energy_eV": {"r²SCAN": 3.02, "HSE06": 2.82, "DD-PBE0": 3.18, "HISS": 3.48, "HSE06, relaxed": 2.83}}, "to_add_for_a_free_energy_eV": {"for its O, against 0.2 bar of O₂": {"100 °C": -0.39}, "for its H, against 0.05 bar of H₂": {"100 °C": 0.28, "250 °C": 0.39}, "note": "Those two gases can't be in equilibrium together. In H₂, water sets a far lower potential for O, which wasn't calculated."}}, {"charge": "0", "starting_structures": "6, of which 5 gave electrons to the conduction band", "hydrogen_is": "H on metal", "hydrogen": [{"nearest_O_Å": 2.723, "its_metals": "Zn at 1.73 Å (3 O), In at 1.98 Å (5 O)", "Bader_charge_e": -0.5}], "trapped_electrons": {"of_the_highest_filled_level": "In with 4 O has 25% (and gains 0.44 e), Zn with 4 O has 8% (and gains 0.10 e)", "closest_of_those_metals": "In–Zn at 3.06 Å, against 3.24 in the perfect film"}, "from_the_chosen_site_Å": 0.49, "film's_change": {"furthest_move": "O by 1.11 Å", "move_over_0.5_Å": "2 O", "bonds_broken": "1 In–O and 1 Zn–O", "bonds_made": "1 In–O and 1 Ga–O"}, "trapped_electrons'_Kohn–Sham_level_eV": {"r²SCAN": 0.15, "HSE06": -0.29, "DD-PBE0": -1.01, "HISS": -0.8, "HSE06, relaxed": -0.49}, "formation_energy_eV": {"r²SCAN": 4.58, "HSE06": 4.48, "DD-PBE0": 4.52, "HISS": 4.92, "HSE06, relaxed": 4.48}}, {"charge": "−1", "starting_structures": "82, of which 60 gave electrons to the conduction band and 2 trapped their charge elsewhere in the film", "hydrogen_is": "H on metal", "hydrogen": [{"nearest_O_Å": 2.7, "its_metals": "Zn at 1.68 Å (3 O), In at 1.92 Å (5 O)", "Bader_charge_e": -0.51}], "trapped_electrons": {"of_the_highest_filled_level": "In with 4 O has 24% (and gains 0.79 e), Zn with 4 O has 12% (and gains 0.23 e)", "closest_of_those_metals": "In–Zn at 2.72 Å, against 3.24 in the perfect film"}, "from_the_chosen_site_Å": 0.68, "film's_change": {"furthest_move": "O by 1.33 Å", "move_over_0.5_Å": "2 O", "bonds_broken": "1 In–O and 1 Zn–O", "bonds_made": "1 In–O and 1 Ga–O"}, "atoms_within_3.5_Å_xyz": "H 0.00 0.00 0.00; Zn 1.63 0.18 0.39; In -1.41 0.74 -1.07; Zn -0.52 -2.51 -0.73; O -2.00 -1.32 -1.24; In -1.03 -1.12 2.35; O 1.60 2.17 0.80; O -0.14 0.33 -2.86; O 2.26 -1.65 0.72; O -2.73 0.84 0.68; O 2.54 0.61 -1.35; O -0.44 2.61 -1.28; O 0.93 -0.35 2.97; Zn -3.07 -1.29 0.54; O 0.88 -2.65 -2.00; In 1.93 -0.86 -2.72", "H's_wavenumbers_cm⁻¹": [1604, 802, 516], "trapped_electrons'_Kohn–Sham_level_eV": {"r²SCAN": 0.19, "HSE06": -0.28, "DD-PBE0": -0.98, "HISS": -0.7, "HSE06, relaxed": -0.49}, "formation_energy_eV": {"r²SCAN": 5.06, "HSE06": 4.67, "DD-PBE0": 4.37, "HISS": 4.73, "HSE06, relaxed": 4.61}, "of_which_the_images'_correction_in_r²SCAN_eV": 0.06, "to_add_for_a_free_energy_eV": {"for its O, against 0.2 bar of O₂": {"100 °C": -0.39}, "for its H, against 0.05 bar of H₂": {"100 °C": 0.29}, "note": "Those two gases can't be in equilibrium together. In H₂, water sets a far lower potential for O, which wasn't calculated."}}], "level_(+1/−1)_from_the_conduction_edge_eV": {"r²SCAN": 0.95, "HSE06": 0.76, "DD-PBE0": 0.44, "HISS": 0.48, "HSE06, relaxed": 0.71}, "that_level_with_the_lower_forms_one_hop_away_eV": {"r²SCAN": 1.02, "HSE06": 0.93, "DD-PBE0": 0.6, "HISS": 0.62, "HSE06, relaxed": 0.89}, "stable_charge_at_the_conduction_edge,_before_any_hop": {"r²SCAN": "+1", "HSE06": "+1", "DD-PBE0": "+1", "HISS": "+1", "HSE06, relaxed": "+1"}, "those_methods_agree_on_it": true, "formation_energy_of_this_site's_vacancy_with_no_H,_before_any_settling_elsewhere,_by_charge_eV": {"+2": {"r²SCAN": 3.2, "HSE06": 3.37, "DD-PBE0": 4.07, "HISS": 4.51, "HSE06, relaxed": 3.45}, "0": {"r²SCAN": 4.0, "HSE06": 3.78, "DD-PBE0": 3.83, "HISS": 4.33, "HSE06, relaxed": 3.72}}, "energy_of_filling_it_from_H₂,_for_each_H,_with_electrons_at_the_conduction_edge_eV": {"from charge 0 to +1": {"r²SCAN": -0.85, "HSE06": -0.64, "DD-PBE0": -0.33, "HISS": -0.56, "HSE06, relaxed": -0.53}, "from charge +2 to +1": {"r²SCAN": -0.05, "HSE06": -0.22, "DD-PBE0": -0.58, "HISS": -0.74, "HSE06, relaxed": -0.26}}, "notes": ["At charge 0, in r²SCAN, HSE06 and relaxed HSE06, the highest filled level lies over the conduction edge or within 0.6 eV of it, so in a larger cell the band may take its electrons.", "At charge −1, in r²SCAN and HSE06, the highest filled level lies over the conduction edge or within 0.3 eV of it, so in a larger cell the band may take its electrons.", "At charge −1, a start whose charge was trapped further off, and so doesn't count as this defect's, lay 0.4 eV lower in the search."], "note_on_the_runs": "A run of rough relaxations has up to four, with the time of all and the steps of the longest.", "run_times": ["rough r²SCAN relaxations of a search, in our DFT code, 14 runs (168 atoms): 68 to 353 s each on 8 vCPUs (AMD EPYC).", "relaxations with a learned potential, and not DFT, 2 runs (168 atoms): 5 to 7 s each on one shared H100.", "rough r²SCAN relaxations of a search, in our DFT code, 26 runs (168 atoms): 108 to 2,399 s each on 4 vCPUs (AMD EPYC, Intel Xeon).", "r²SCAN relaxation and single point, in our DFT code, 4 runs (168 atoms): 162 to 327 s each on 8 vCPUs (AMD EPYC).", "single points in HSE06, DD-PBE0, HISS, with the search for lower states, in our DFT code, 2 runs (168 atoms): 54 to 60 s each on one H200.", "HSE06 relaxation and single point, in our DFT code, 2 runs (168 atoms): 24 to 28 s each on one H200.", "r²SCAN force constants by finite differences, in our DFT code, 3 runs (168 atoms): 225 to 335 s each on 8 vCPUs (AMD EPYC, Intel Xeon).", "single points in HSE06, DD-PBE0, HISS, with the search for lower states, in our DFT code, 2 runs (168 atoms): 66 to 102 s each on one H100.", "HSE06 relaxation and single point, in our DFT code, 2 runs (168 atoms): 27 to 60 s each on one H100.", "the molecule O₂ in each method, in our DFT code (2 atoms): 46 s on one H200.", "the molecule H₂ in each method, in our DFT code (2 atoms): 46 s on one H200.", "r²SCAN relaxation and single point, in our DFT code (168 atoms): 20 s on one H200.", "single points in r²SCAN, HSE06, DD-PBE0, HISS, with the search for lower states, in our DFT code (168 atoms): 138 s on one H200.", "single points in HSE06, with the search for lower states, in our DFT code (168 atoms): 41 s on one H200."]}